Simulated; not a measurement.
{"material": "TaMoN on BeTe(001)", "family": "metallic compounds on III–V and II–VI semiconductors", "design": {"semiconductor": "BeTe", "face": "(001)", "contact": "TaMoN"}, "name": "TaMoN on BeTe(001)", "semiconductor": "BeTe", "semiconductor_face": "(001)", "contact": "TaMoN", "contact_structure": "relaxed from COD 1525430", "contact_space_group": "P4/nmm", "spin": "none, so any magnetic order is left out", "terminating_element": null, "segregated_element": null, "method": "Periodic cells of alternating semiconductor and contact, each with two interfaces and its own orientation of the contact, which takes the strain. The learned potential PET-MAD chose each cell's endings and arrangement. Our DFT code then relaxed all but the semiconductor's middle in r²SCAN (PAW, 480 eV). A barrier joins r²SCAN's Fermi level to the bulk's HSE06 band edges through the electrostatic potential in that middle, with spin–orbit coupling in the valence edge. It and the interface energy are means of the cell's two interfaces. The interface energy is against the bulk semiconductor and the strained contact, whose strain energy is the learned potential's, at the chemical potentials given, which are in the middle of any range that is left free, and against the pure element for any added atoms. That with no reservoir has each cell at the potentials that favour it least, of those that the two crystals allow. A relaxation has settled once its forces are under 0.12 eV/Å and the next step promises under 0.03 eV, or once they are under 0.35 eV/Å and two steps have gained under 0.03 eV.", "check_against_measurements": {"summary": "This method failed its comparison with measurements on such contacts. Against 47 published barriers of cleanly laid contacts on III–V crystals, nearly all pure metals and two on an antimony-covered face, it was 0.30 eV off (root mean square), and 0.19 eV too low on average. The difference between two contacts on one crystal was 0.22 eV off, which is worse than the 0.17 eV of predicting none, though the difference between two semiconductors under one metal did beat that. These compounds, the ordered alloys and interface energies are unchecked. So these values are this method's, and aren't known to be a real contact's.", "properties": {}}, "notes": ["every interface is clean and at 0 K; the search lets the outer 3 to 4 Å of each crystal mix, which for a reactive metal can take up most or all of the contact, as that may be only 11 Å thick", "the search is short and can miss the lowest arrangement, and the barriers have no image lowering or band bending", "the k-mesh is shifted to leave out the zone's centre, so states at a band's very edge aren't sampled; a negative barrier means that the Fermi level lies in the band, and its size is rough", "VASP supplied the band edges' small steps from the k-mesh to the true extrema, and the spin–orbit shift", "the comparison with measurements above has no II–VI crystal; in a separate one, electron barriers on ZnS, ZnTe and CdTe were nearly 0.4 eV too low"], "caution": "Some of these results are doubtful; see the notes after them.", "electron_barrier_eV": 2.02, "hole_barrier_eV": 0.39, "hse06_band_gap_eV": 2.41, "interface_energy_J_per_m2": 0.24, "interface_energy_with_no_reservoir_J_per_m2": 2.43, "values_are": "means over the cells", "cells_without_a_result": 0, "barrier_standard_error_eV": 0.11, "barrier_standard_error_is": "from the difference between a cell's two interfaces", "chemical_potentials_against_the_elements_eV": {"Be": -0.47, "Te": -0.47, "Ta": -0.89, "Mo": -0.89, "N": -0.89}, "cells": [{"contact_face": "(001)", "contact_strains_percent": [-3.0, -3.0], "area_angstrom2": 80.1, "formula": "Be40Mo36N55Ta51Te45", "electron_barrier_eV": 2.11, "hole_barrier_eV": 0.3, "interface_energy_J_per_m2": -0.08, "rough_electron_barriers_at_the_semiconductors_upper_and_lower_faces_from_the_field_in_its_middle_eV": [1.97, 2.25], "k_mesh": [4, 4, 1], "largest_force_eV_per_angstrom": 0.112, "relaxation_settled": true, "thickest_mixed_layer_angstrom": 2.2, "contact_atoms": 142, "contact_atoms_over_3.6_angstrom_from_the_semiconductors": 103, "structure_from_the_learned_potential": {"lattice_angstrom": [[4.002, 8.005, 0.0], [-8.005, 4.002, 0.0], [2.496, 3.57, 46.319]], "species": ["Ta", "Ta", "Ta", "Ta", "Ta", "Ta", "Ta", "Ta", "Ta", "N", "N", "N", "N", "N", "N", "N", "N", "N", "N", "N", "N", "N", "N", "N", "N", "N", "N", "Ta", "Ta", "Ta", "Ta", "Ta", "Ta", "Ta", "Ta", "Te", "Te", "Te", "Te", "Te", "Be", "Be", "Be", "Be", "Te", "Te", "Te", "Te", "Te", "Be", "Be", "Be", "Be", "Be", "Te", "Te", "Te", "Te", "Te", "Be", "Be", "Be", "Be", "Be", "Te", "Te", "Te", "Te", "Te", "Be", "Be", "Be", "Be", "Be", "Te", "Te", "Te", "Te", "Te", "Be", "Be", "Be", "Be", "Be", "Te", "Te", "Te", "Te", "Te", "Be", "Be", "Be", "Be", "Be", "Te", "Te", "Te", "Te", "Te", "Be", "Be", "Be", "Be", "Be", "Te", "Te", "Te", "Te", "Te", "Be", "Be", "Be", "Be", "Be", "Te", "Te", "Te", "Te", "Te", "N", "Ta", "Ta", "Ta", "Ta", "Ta", "Ta", "Ta", "N", "N", "N", "N", "N", "N", "N", "N", "N", "Be", "N", "N", "N", "N", "N", "N", "N", "N", "N", "Ta", "Ta", "Ta", "Ta", "Ta", "Ta", "Ta", "Ta", "Ta", "Mo", "Mo", "Mo", "Mo", "Mo", "Mo", "Mo", "Mo", "Mo", "Mo", "Mo", "Mo", "Mo", "Mo", "Mo", "Mo", "Mo", "Mo", "Ta", "Ta", "Ta", "Ta", "Ta", "Ta", "Ta", "Ta", "Ta", "N", "N", "N", "N", "N", "N", "N", "N", "N", "N", "N", "N", "N", "N", "N", "N", "N", "N", "Ta", "Ta", "Ta", "Ta", "Ta", "Ta", "Ta", "Ta", "Ta", "Mo", "Mo", "Mo", "Mo", "Mo", "Mo", "Mo", "Mo", "Mo", "Mo", "Mo", "Mo", "Mo", "Mo", "Mo", "Mo", "Mo", "Mo"], "cartesian_positions_angstrom": [[-3.599, 9.951, -16.464], [-4.942, 7.308, -16.436], [-6.305, 4.589, -16.417], [1.735, 7.308, -16.42], [-0.999, 8.59, -16.406], [-3.589, 3.301, -16.4], [0.357, 4.601, -16.387], [-0.979, 1.958, -16.388], [-2.277, 5.946, -16.38], [-1.614, 3.956, -16.192], [-2.97, 7.943, -16.203], [2.383, 5.305, -16.11], [-4.305, 5.302, -16.105], [1.054, 2.592, -16.093], [1.006, 9.278, -16.085], [-0.265, 6.614, -16.081], [3.719, 7.949, -16.098], [-1.596, 10.614, -16.071], [-3.555, 9.946, -14.291], [-3.645, 3.311, -14.24], [0.447, 4.614, -14.177], [-0.967, 1.889, -14.157], [-4.95, 7.316, -14.148], [-1.052, 8.543, -14.112], [-2.322, 6.048, -14.087], [1.72, 7.322, -14.051], [-6.281, 4.598, -14.057], [0.915, 2.638, -13.969], [-4.198, 5.253, -13.961], [2.424, 5.326, -13.936], [1.119, 9.337, -13.903], [-0.393, 6.538, -13.868], [-1.603, 10.592, -13.82], [3.763, 7.922, -13.537], [-3.06, 7.994, -13.396], [-4.208, 9.937, -11.447], [-0.005, 9.912, -11.413], [0.143, 1.9, -11.314], [-3.919, 6.083, -11.271], [-0.108, 6.052, -11.213], [-2.013, 2.09, -9.958], [1.893, 6.006, -9.819], [-5.944, 5.98, -9.784], [-2.008, 6.018, -9.709], [-5.965, 3.935, -8.568], [2.014, 8.055, -8.53], [-2.029, 8.076, -8.527], [1.999, 4.018, -8.455], [-2.005, 3.973, -8.444], [-7.92, 4.024, -7.131], [-0.069, 8.009, -7.114], [-4.074, 3.999, -7.072], [-3.935, 8.0, -7.06], [-0.002, 3.995, -7.031], [-0.003, 9.995, -5.656], [-4.005, 5.998, -5.646], [-4.001, 10.027, -5.669], [0.005, 1.99, -5.652], [0.004, 6.016, -5.661], [2.001, 6.004, -4.245], [-2.001, 2.001, -4.245], [-2.001, 6.004, -4.245], [-2.001, 10.006, -4.245], [-6.004, 6.004, -4.245], [2.001, 8.005, -2.83], [-2.001, 4.002, -2.83], [-2.001, 8.005, -2.83], [-6.004, 4.002, -2.83], [-6.004, 8.005, -2.83], [-4.002, 8.005, -1.415], [0.0, 0.0, -1.415], [0.0, 4.002, -1.415], [0.0, 8.005, -1.415], [-4.002, 4.002, -1.415], [-4.002, 10.006, 0.0], [0.0, 2.001, 0.0], [0.0, 6.004, 0.0], [0.0, 10.006, 0.0], [-4.002, 6.004, 0.0], [-2.001, 6.004, 1.415], [-2.001, 10.006, 1.415], [-6.004, 6.004, 1.415], [2.001, 6.004, 1.415], [-2.001, 2.001, 1.415], [-2.001, 8.005, 2.83], [-6.004, 4.002, 2.83], [-6.004, 8.005, 2.83], [2.001, 8.005, 2.83], [-2.001, 4.002, 2.83], [0.0, 4.002, 4.245], [0.0, 8.005, 4.245], [-4.002, 4.002, 4.245], [-4.002, 8.005, 4.245], [4.002, 8.005, 4.245], [-0.008, 6.011, 5.637], [-0.009, 10.009, 5.676], [-4.015, 6.007, 5.666], [-3.998, 10.005, 5.656], [0.013, 1.982, 5.657], [-2.003, 6.02, 7.05], [1.988, 6.081, 7.056], [-1.988, 1.9, 7.082], [-2.022, 9.987, 7.107], [-6.008, 5.977, 7.113], [-1.93, 3.986, 8.416], [1.95, 4.043, 8.447], [2.125, 7.97, 8.522], [-1.989, 7.998, 8.519], [-5.967, 3.979, 8.574], [-4.07, 7.934, 9.788], [-3.87, 3.844, 9.804], [0.135, 7.992, 9.825], [-0.024, 4.121, 9.91], [-6.214, 4.711, 10.933], [-3.936, 5.89, 11.123], [-3.717, 1.871, 11.302], [-0.018, 2.261, 11.396], [-0.045, 6.122, 11.398], [-4.288, 9.533, 11.625], [-6.05, 3.919, 12.281], [-5.111, 5.43, 13.606], [1.704, 5.631, 13.712], [-2.524, 10.971, 13.814], [0.311, 9.449, 13.991], [-3.762, 8.103, 14.031], [0.071, 2.807, 14.07], [-1.168, 6.728, 14.06], [-5.786, 7.466, 14.165], [-1.75, 8.856, 14.16], [0.891, 7.528, 14.178], [-3.123, 5.988, 14.265], [-1.928, 2.502, 14.28], [-0.256, 4.864, 14.28], [-4.431, 10.161, 14.397], [-4.491, 3.55, 14.392], [-7.057, 4.938, 14.398], [-2.853, 3.998, 14.534], [-1.116, 6.851, 16.176], [-3.786, 8.166, 16.197], [0.201, 9.511, 16.206], [1.557, 5.506, 16.221], [-2.459, 10.847, 16.282], [0.203, 2.851, 16.268], [-2.468, 4.182, 16.279], [-5.13, 5.52, 16.338], [2.883, 8.202, 16.326], [0.932, 7.511, 16.474], [-4.47, 10.218, 16.505], [-5.792, 7.514, 16.517], [-7.136, 4.848, 16.532], [-1.808, 2.183, 16.53], [-0.43, 4.851, 16.521], [-3.138, 6.152, 16.533], [-1.792, 8.856, 16.527], [-4.496, 3.525, 16.601], [0.205, 2.848, 18.463], [-5.134, 5.522, 18.505], [-2.463, 4.18, 18.47], [2.872, 8.18, 18.514], [-2.47, 10.848, 18.482], [0.212, 9.506, 18.442], [1.545, 5.517, 18.451], [-3.799, 8.185, 18.437], [-1.118, 6.846, 18.414], [-5.798, 7.522, 20.031], [-3.123, 6.188, 20.02], [-0.46, 4.851, 20.016], [-7.135, 4.849, 20.04], [-4.462, 3.506, 20.029], [-1.798, 2.179, 20.031], [-4.464, 10.177, 20.028], [-1.793, 8.842, 20.015], [0.868, 7.513, 20.026], [0.209, 2.85, 21.896], [-5.128, 5.517, 21.892], [-2.46, 4.183, 21.887], [2.877, 8.184, 21.897], [-2.459, 10.852, 21.893], [0.207, 9.519, 21.891], [1.542, 5.515, 21.893], [-3.794, 8.185, 21.89], [-1.125, 6.851, 21.888], [-5.794, 7.517, 22.253], [-3.127, 6.183, 22.245], [-0.459, 4.849, 22.245], [-7.129, 4.849, 22.257], [-4.461, 3.516, 22.25], [-1.792, 2.181, 22.25], [-4.461, 10.186, 22.252], [-1.794, 8.851, 22.244], [0.876, 7.517, 22.248], [0.208, 2.849, 24.208], [-5.129, 5.516, 24.205], [-2.462, 4.183, 24.202], [2.874, 8.184, 24.206], [-2.46, 10.853, 24.205], [0.206, 9.518, 24.198], [1.541, 5.516, 24.204], [-3.796, 8.184, 24.205], [-1.126, 6.85, 24.201], [-5.796, 7.518, 24.564], [-3.127, 6.184, 24.56], [-0.461, 4.85, 24.557], [-7.131, 4.85, 24.562], [-4.462, 3.516, 24.56], [-1.793, 2.182, 24.556], [-4.461, 10.186, 24.56], [-1.795, 8.851, 24.556], [0.874, 7.517, 24.555], [0.203, 2.85, 26.436], [-5.131, 5.521, 26.43], [-2.455, 4.181, 26.427], [2.877, 8.186, 26.431], [-2.468, 10.848, 26.431], [0.208, 9.517, 26.415], [1.541, 5.514, 26.428], [-3.795, 8.187, 26.434], [-1.13, 6.849, 26.43], [-5.798, 7.522, 27.99], [-3.122, 6.181, 27.993], [-0.466, 4.851, 28.008], [-7.135, 4.852, 27.995], [-4.46, 3.506, 27.948], [-1.797, 2.178, 28.006], [-4.469, 10.182, 28.013], [-1.793, 8.851, 28.003], [0.874, 7.52, 27.943]]}, "structure_relaxed_in_r2scan": {"lattice_angstrom": [[4.002, 8.005, 0.0], [-8.005, 4.002, 0.0], [2.627, 3.562, 46.236]], "species": ["Ta", "Ta", "Ta", "Ta", "Ta", "Ta", "Ta", "Ta", "Ta", "N", "N", "N", "N", "N", "N", "N", "N", "N", "N", "N", "N", "N", "N", "N", "N", "N", "N", "Ta", "Ta", "Ta", "Ta", "Ta", "Ta", "Ta", "Ta", "Te", "Te", "Te", "Te", "Te", "Be", "Be", "Be", "Be", "Te", "Te", "Te", "Te", "Te", "Be", "Be", "Be", "Be", "Be", "Te", "Te", "Te", "Te", "Te", "Be", "Be", "Be", "Be", "Be", "Te", "Te", "Te", "Te", "Te", "Be", "Be", "Be", "Be", "Be", "Te", "Te", "Te", "Te", "Te", "Be", "Be", "Be", "Be", "Be", "Te", "Te", "Te", "Te", "Te", "Be", "Be", "Be", "Be", "Be", "Te", "Te", "Te", "Te", "Te", "Be", "Be", "Be", "Be", "Be", "Te", "Te", "Te", "Te", "Te", "Be", "Be", "Be", "Be", "Be", "Te", "Te", "Te", "Te", "Te", "N", "Ta", "Ta", "Ta", "Ta", "Ta", "Ta", "Ta", "N", "N", "N", "N", "N", "N", "N", "N", "N", "Be", "N", "N", "N", "N", "N", "N", "N", "N", "N", "Ta", "Ta", "Ta", "Ta", "Ta", "Ta", "Ta", "Ta", "Ta", "Mo", "Mo", "Mo", "Mo", "Mo", "Mo", "Mo", "Mo", "Mo", "Mo", "Mo", "Mo", "Mo", "Mo", "Mo", "Mo", "Mo", "Mo", "Ta", "Ta", "Ta", "Ta", "Ta", "Ta", "Ta", "Ta", "Ta", "N", "N", "N", "N", "N", "N", "N", "N", "N", "N", "N", "N", "N", "N", "N", "N", "N", "N", "Ta", "Ta", "Ta", "Ta", "Ta", "Ta", "Ta", "Ta", "Ta", "Mo", "Mo", "Mo", "Mo", "Mo", "Mo", "Mo", "Mo", "Mo", "Mo", "Mo", "Mo", "Mo", "Mo", "Mo", "Mo", "Mo", "Mo"], "cartesian_positions_angstrom": [[-3.723, 9.918, -16.375], [-5.042, 7.284, -16.385], [-6.463, 4.49, -16.352], [1.627, 7.247, -16.361], [-1.156, 8.598, -16.371], [-3.727, 3.243, -16.339], [0.174, 4.551, -16.294], [-1.11, 1.937, -16.322], [-2.401, 5.872, -16.293], [-1.776, 3.895, -16.102], [-3.086, 7.888, -16.026], [2.232, 5.236, -16.051], [-4.469, 5.252, -16.091], [0.961, 2.552, -16.091], [0.883, 9.211, -16.073], [-0.399, 6.614, -16.046], [3.569, 7.923, -16.025], [-1.726, 10.577, -16.094], [-3.658, 9.938, -14.235], [-3.885, 3.222, -14.143], [0.337, 4.577, -14.097], [-1.118, 1.847, -14.106], [-5.095, 7.275, -14.089], [-1.177, 8.563, -14.07], [-2.441, 5.972, -14.058], [1.6, 7.268, -14.047], [-6.423, 4.511, -14.021], [0.743, 2.584, -13.979], [-4.335, 5.193, -13.955], [2.332, 5.295, -13.935], [0.947, 9.32, -13.86], [-0.518, 6.488, -13.868], [-1.754, 10.522, -13.447], [3.604, 7.9, -13.505], [-3.148, 7.937, -13.46], [-4.076, 9.928, -11.449], [-0.039, 9.785, -11.281], [0.108, 1.914, -11.291], [-3.925, 6.05, -11.268], [-0.052, 6.003, -11.194], [-1.978, 2.05, -9.919], [1.924, 6.039, -9.764], [-5.952, 5.981, -9.796], [-1.999, 6.004, -9.719], [-5.958, 3.95, -8.542], [2.034, 8.055, -8.476], [-2.033, 8.053, -8.519], [2.016, 4.015, -8.456], [-2.006, 3.965, -8.454], [-7.903, 4.029, -7.095], [-0.072, 8.005, -7.098], [-4.06, 4.0, -7.062], [-3.938, 7.988, -7.049], [0.002, 4.004, -7.041], [-0.004, 9.997, -5.66], [-4.004, 5.994, -5.641], [-3.997, 10.017, -5.669], [0.005, 2.004, -5.652], [0.006, 6.013, -5.661], [2.001, 6.004, -4.245], [-2.001, 2.001, -4.245], [-2.001, 6.004, -4.245], [-2.001, 10.006, -4.245], [-6.004, 6.004, -4.245], [2.001, 8.005, -2.83], [-2.001, 4.002, -2.83], [-2.001, 8.005, -2.83], [-6.004, 4.002, -2.83], [-6.004, 8.005, -2.83], [-4.002, 8.005, -1.415], [0.0, 0.0, -1.415], [0.0, 4.002, -1.415], [0.0, 8.005, -1.415], [-4.002, 4.002, -1.415], [-4.002, 10.006, 0.0], [0.0, 2.001, 0.0], [0.0, 6.004, 0.0], [0.0, 10.006, 0.0], [-4.002, 6.004, 0.0], [-2.001, 6.004, 1.415], [-2.001, 10.006, 1.415], [-6.004, 6.004, 1.415], [2.001, 6.004, 1.415], [-2.001, 2.001, 1.415], [-2.001, 8.005, 2.83], [-6.004, 4.002, 2.83], [-6.004, 8.005, 2.83], [2.001, 8.005, 2.83], [-2.001, 4.002, 2.83], [0.0, 4.002, 4.245], [0.0, 8.005, 4.245], [-4.002, 4.002, 4.245], [-4.002, 8.005, 4.245], [4.002, 8.005, 4.245], [-0.005, 6.012, 5.637], [-0.001, 10.016, 5.672], [-4.013, 6.011, 5.669], [-4.0, 10.01, 5.662], [0.016, 1.987, 5.668], [-2.0, 6.031, 7.04], [1.984, 6.09, 7.047], [-1.988, 1.921, 7.075], [-2.007, 9.998, 7.082], [-5.998, 5.983, 7.114], [-1.931, 4.013, 8.419], [1.952, 4.06, 8.439], [2.114, 7.987, 8.51], [-1.98, 8.024, 8.502], [-5.968, 3.984, 8.585], [-4.055, 8.013, 9.75], [-3.87, 3.887, 9.8], [0.126, 7.994, 9.821], [-0.018, 4.119, 9.897], [-6.219, 4.773, 10.949], [-3.937, 6.006, 11.11], [-3.681, 1.895, 11.272], [-0.091, 2.227, 11.348], [-0.077, 6.111, 11.354], [-4.267, 9.646, 11.572], [-5.941, 3.964, 12.268], [-5.134, 5.335, 13.603], [1.684, 5.617, 13.663], [-2.571, 10.875, 13.718], [0.324, 9.433, 13.991], [-3.777, 8.074, 13.995], [0.084, 2.726, 14.059], [-1.164, 6.664, 14.084], [-5.8, 7.418, 14.083], [-1.773, 8.788, 14.098], [0.891, 7.455, 14.135], [-3.118, 5.932, 14.192], [-1.913, 2.4, 14.211], [-0.287, 4.804, 14.207], [-4.447, 10.104, 14.34], [-4.465, 3.466, 14.325], [-7.088, 4.841, 14.317], [-2.817, 3.932, 14.445], [-1.14, 6.818, 16.155], [-3.767, 8.1, 16.12], [0.191, 9.438, 16.164], [1.552, 5.426, 16.111], [-2.46, 10.785, 16.153], [0.203, 2.782, 16.229], [-2.447, 4.11, 16.165], [-5.16, 5.472, 16.164], [2.894, 8.167, 16.258], [0.965, 7.432, 16.391], [-4.498, 10.181, 16.457], [-5.777, 7.46, 16.43], [-7.133, 4.76, 16.475], [-1.816, 2.113, 16.473], [-0.437, 4.798, 16.43], [-3.165, 6.054, 16.443], [-1.805, 8.834, 16.436], [-4.478, 3.497, 16.508], [0.209, 2.798, 18.367], [-5.148, 5.48, 18.398], [-2.448, 4.122, 18.39], [2.868, 8.146, 18.439], [-2.463, 10.773, 18.393], [0.192, 9.439, 18.346], [1.532, 5.446, 18.364], [-3.785, 8.125, 18.324], [-1.126, 6.811, 18.31], [-5.796, 7.47, 19.978], [-3.129, 6.132, 19.955], [-0.462, 4.802, 19.967], [-7.13, 4.796, 19.978], [-4.465, 3.456, 19.961], [-1.805, 2.132, 19.979], [-4.467, 10.117, 19.96], [-1.798, 8.789, 19.978], [0.862, 7.457, 19.97], [0.206, 2.789, 21.844], [-5.142, 5.469, 21.84], [-2.461, 4.126, 21.829], [2.872, 8.141, 21.835], [-2.462, 10.795, 21.83], [0.198, 9.459, 21.844], [1.532, 5.456, 21.835], [-3.794, 8.125, 21.84], [-1.135, 6.806, 21.845], [-5.797, 7.469, 22.207], [-3.136, 6.119, 22.192], [-0.467, 4.799, 22.199], [-7.132, 4.786, 22.209], [-4.463, 3.467, 22.194], [-1.805, 2.129, 22.207], [-4.474, 10.135, 22.192], [-1.801, 8.802, 22.21], [0.878, 7.457, 22.197], [0.215, 2.79, 24.132], [-5.132, 5.465, 24.154], [-2.48, 4.133, 24.132], [2.859, 8.129, 24.143], [-2.459, 10.81, 24.129], [0.207, 9.459, 24.144], [1.536, 5.47, 24.143], [-3.809, 8.118, 24.13], [-1.124, 6.801, 24.137], [-5.806, 7.472, 24.508], [-3.121, 6.132, 24.505], [-0.474, 4.784, 24.494], [-7.144, 4.79, 24.503], [-4.468, 3.456, 24.506], [-1.789, 2.142, 24.496], [-4.451, 10.13, 24.49], [-1.813, 8.805, 24.495], [0.869, 7.462, 24.512], [0.202, 2.793, 26.363], [-5.139, 5.465, 26.385], [-2.466, 4.124, 26.366], [2.868, 8.134, 26.371], [-2.466, 10.802, 26.364], [0.204, 9.467, 26.37], [1.539, 5.463, 26.372], [-3.803, 8.135, 26.357], [-1.128, 6.801, 26.366], [-5.808, 7.482, 27.964], [-3.113, 6.142, 27.928], [-0.473, 4.777, 27.976], [-7.157, 4.794, 27.984], [-4.463, 3.444, 27.959], [-1.788, 2.136, 28.004], [-4.451, 10.129, 27.998], [-1.816, 8.811, 27.988], [0.868, 7.467, 27.926]]}}, {"contact_face": "(001)", "contact_strains_percent": [2.8, 2.8], "area_angstrom2": 80.1, "formula": "Be40Mo32N49Ta45Te45", "electron_barrier_eV": 1.93, "hole_barrier_eV": 0.48, "interface_energy_J_per_m2": 0.56, "rough_electron_barriers_at_the_semiconductors_upper_and_lower_faces_from_the_field_in_its_middle_eV": [2.1, 1.76], "k_mesh": [4, 4, 1], "largest_force_eV_per_angstrom": 0.093, "relaxation_settled": true, "thickest_mixed_layer_angstrom": 0.0, "contact_atoms": 126, "contact_atoms_over_3.6_angstrom_from_the_semiconductors": 98, "structure_from_the_learned_potential": {"lattice_angstrom": [[4.002, 8.005, 0.0], [-8.005, 4.002, 0.0], [2.258, 3.337, 45.609]], "species": ["Ta", "Ta", "Ta", "Ta", "Ta", "Ta", "Ta", "Ta", "N", "N", "N", "N", "N", "N", "N", "N", "N", "N", "N", "N", "N", "N", "N", "N", "Ta", "Ta", "Ta", "Ta", "Ta", "Ta", "Te", "Te", "Te", "Te", "Te", "Be", "Be", "Be", "Be", "Be", "Te", "Te", "Te", "Te", "Te", "Be", "Be", "Be", "Be", "Be", "Te", "Te", "Te", "Te", "Te", "Be", "Be", "Be", "Be", "Be", "Te", "Te", "Te", "Te", "Te", "Be", "Be", "Be", "Be", "Be", "Te", "Te", "Te", "Te", "Te", "Be", "Be", "Be", "Be", "Be", "Te", "Te", "Te", "Te", "Te", "Be", "Be", "Be", "Be", "Be", "Te", "Te", "Te", "Te", "Te", "Be", "Be", "Be", "Be", "Be", "Te", "Te", "Te", "Te", "Te", "Be", "Be", "Be", "Be", "Be", "Te", "Te", "Te", "Te", "Te", "N", "Ta", "Ta", "N", "Ta", "Ta", "N", "Ta", "Ta", "N", "N", "N", "Ta", "N", "N", "N", "N", "N", "N", "N", "N", "N", "N", "N", "Ta", "Ta", "Ta", "Ta", "Ta", "Ta", "Ta", "Ta", "Mo", "Mo", "Mo", "Mo", "Mo", "Mo", "Mo", "Mo", "Mo", "Mo", "Mo", "Mo", "Mo", "Mo", "Mo", "Mo", "Ta", "Ta", "Ta", "Ta", "Ta", "Ta", "Ta", "Ta", "N", "N", "N", "N", "N", "N", "N", "N", "N", "N", "N", "N", "N", "N", "N", "N", "Ta", "Ta", "Ta", "Ta", "Ta", "Ta", "Ta", "Ta", "Mo", "Mo", "Mo", "Mo", "Mo", "Mo", "Mo", "Mo", "Mo", "Mo", "Mo", "Mo", "Mo", "Mo", "Mo", "Mo"], "cartesian_positions_angstrom": [[0.092, 1.886, -16.299], [2.037, 5.744, -16.252], [-2.902, 10.974, -16.282], [-1.859, 7.929, -16.237], [-3.947, 3.848, -16.27], [-1.039, 4.754, -16.25], [-4.953, 6.785, -16.231], [1.24, 8.861, -16.188], [-5.928, 4.888, -16.094], [-1.947, 2.818, -16.061], [-2.92, 5.899, -15.949], [-3.886, 8.903, -15.921], [0.081, 6.819, -15.903], [-0.844, 9.881, -15.922], [3.134, 7.801, -15.891], [1.009, 3.827, -15.904], [0.116, 1.965, -14.199], [-4.671, 6.933, -14.099], [-4.01, 3.817, -14.096], [-2.969, 10.86, -14.064], [1.903, 5.444, -14.021], [-1.115, 4.951, -14.023], [-1.693, 8.078, -13.997], [1.405, 8.459, -13.949], [-4.266, 8.787, -13.915], [-1.186, 10.165, -13.911], [0.029, 7.113, -13.887], [-3.188, 5.486, -13.908], [3.428, 8.272, -13.772], [0.47, 3.927, -13.674], [-0.008, 2.056, -11.406], [-4.132, 10.143, -11.366], [0.112, 5.869, -11.316], [-0.154, 9.932, -11.302], [-3.796, 6.021, -11.24], [-5.944, 5.982, -9.982], [-2.054, 2.064, -9.973], [-2.078, 10.024, -9.915], [2.02, 6.003, -9.861], [-1.91, 5.97, -9.839], [1.996, 8.046, -8.528], [-6.021, 4.018, -8.51], [-5.985, 7.975, -8.509], [-1.998, 8.015, -8.482], [-1.98, 3.979, -8.462], [-4.013, 4.004, -7.079], [-0.011, 0.02, -7.085], [0.0, 8.032, -7.08], [-3.992, 7.989, -7.071], [0.024, 3.981, -7.064], [-0.001, 10.014, -5.658], [-4.004, 5.997, -5.658], [-4.004, 10.009, -5.676], [0.004, 1.996, -5.649], [0.005, 6.008, -5.677], [2.001, 6.004, -4.245], [-2.001, 2.001, -4.245], [-2.001, 6.004, -4.245], [-2.001, 10.006, -4.245], [-6.004, 6.004, -4.245], [2.001, 8.005, -2.83], [-2.001, 4.002, -2.83], [-2.001, 8.005, -2.83], [-6.004, 4.002, -2.83], [-6.004, 8.005, -2.83], [-4.002, 8.005, -1.415], [0.0, 0.0, -1.415], [0.0, 4.002, -1.415], [0.0, 8.005, -1.415], [-4.002, 4.002, -1.415], [-4.002, 10.006, 0.0], [0.0, 2.001, 0.0], [0.0, 6.004, 0.0], [0.0, 10.006, 0.0], [-4.002, 6.004, 0.0], [-2.001, 6.004, 1.415], [-2.001, 10.006, 1.415], [-6.004, 6.004, 1.415], [2.001, 6.004, 1.415], [-2.001, 2.001, 1.415], [-2.001, 8.005, 2.83], [-6.004, 4.002, 2.83], [-6.004, 8.005, 2.83], [2.001, 8.005, 2.83], [-2.001, 4.002, 2.83], [0.0, 4.002, 4.245], [0.0, 8.005, 4.245], [-4.002, 4.002, 4.245], [-4.002, 8.005, 4.245], [4.002, 8.005, 4.245], [-0.008, 6.009, 5.656], [0.007, 9.983, 5.656], [-4.0, 6.007, 5.647], [-4.012, 10.006, 5.676], [-0.014, 2.009, 5.654], [-6.009, 6.027, 7.039], [1.962, 5.971, 7.095], [-1.99, 9.901, 7.1], [-2.004, 6.085, 7.096], [-2.008, 1.991, 7.1], [-5.929, 4.001, 8.384], [-1.993, 4.03, 8.463], [2.067, 7.977, 8.524], [-6.0, 7.997, 8.512], [-1.938, 7.981, 8.574], [-3.854, 11.803, 9.8], [-0.005, 3.766, 9.858], [-3.992, 4.308, 9.852], [-3.952, 8.004, 9.91], [1.671, 8.824, 10.778], [-4.2, 2.335, 11.116], [0.003, 1.698, 11.229], [-4.171, 6.136, 11.416], [-3.941, 9.928, 11.453], [-0.233, 5.296, 11.674], [1.428, 8.033, 12.151], [1.813, 6.62, 13.313], [0.874, 9.434, 13.405], [-5.718, 4.187, 14.139], [-2.598, 10.398, 14.149], [-4.839, 6.122, 14.162], [1.363, 3.158, 14.206], [-0.458, 4.075, 14.206], [0.368, 1.214, 14.196], [-1.562, 2.307, 14.261], [-0.861, 9.115, 14.263], [3.469, 7.21, 14.288], [-1.818, 7.058, 14.302], [-3.543, 8.004, 14.346], [-2.574, 5.272, 14.399], [0.245, 6.164, 14.434], [-2.688, 10.167, 16.166], [-3.664, 3.166, 16.26], [2.362, 5.19, 16.269], [1.332, 8.215, 16.272], [-4.68, 6.142, 16.221], [0.333, 1.188, 16.223], [-0.641, 4.171, 16.257], [-1.631, 7.19, 16.259], [-5.603, 4.124, 16.429], [1.385, 3.26, 16.461], [-3.739, 8.185, 16.449], [3.249, 7.164, 16.462], [-0.607, 9.218, 16.465], [-1.751, 2.17, 16.47], [-2.688, 5.089, 16.48], [0.441, 6.228, 16.512], [-0.665, 4.178, 18.354], [0.33, 1.177, 18.312], [-4.672, 6.173, 18.335], [-3.673, 3.166, 18.404], [1.334, 8.193, 18.405], [2.339, 5.19, 18.409], [-2.675, 10.186, 18.31], [-1.671, 7.185, 18.353], [1.331, 3.168, 19.831], [-5.682, 4.179, 19.827], [-2.67, 5.183, 19.833], [-1.658, 2.181, 19.841], [3.348, 7.189, 19.834], [-3.664, 8.181, 19.823], [-0.682, 9.182, 19.839], [0.325, 6.181, 19.845], [-0.664, 4.184, 21.653], [0.338, 1.184, 21.648], [-4.668, 6.183, 21.642], [-3.666, 3.188, 21.649], [1.337, 8.191, 21.654], [2.338, 5.186, 21.646], [-2.666, 10.193, 21.643], [-1.667, 7.185, 21.65], [1.336, 3.183, 21.985], [-5.666, 4.186, 21.983], [-2.665, 5.183, 21.987], [-1.666, 2.186, 21.994], [3.336, 7.191, 21.986], [-3.667, 8.187, 21.977], [-0.663, 9.192, 21.988], [0.336, 6.187, 21.994], [-0.664, 4.186, 23.887], [0.336, 1.184, 23.887], [-4.666, 6.189, 23.873], [-3.668, 3.189, 23.887], [1.334, 8.189, 23.877], [2.338, 5.186, 23.861], [-2.668, 10.191, 23.877], [-1.668, 7.191, 23.867], [1.336, 3.18, 24.211], [-5.667, 4.19, 24.215], [-2.669, 5.185, 24.213], [-1.666, 2.186, 24.219], [3.338, 7.195, 24.209], [-3.668, 8.19, 24.194], [-0.665, 9.198, 24.209], [0.335, 6.188, 24.201], [-0.678, 4.172, 26.04], [0.329, 1.188, 26.046], [-4.673, 6.174, 26.024], [-3.67, 3.185, 26.05], [1.333, 8.198, 26.028], [2.324, 5.182, 26.004], [-2.67, 10.204, 26.028], [-1.668, 7.188, 26.008], [1.33, 3.178, 27.529], [-5.676, 4.187, 27.546], [-2.66, 5.181, 27.533], [-1.668, 2.186, 27.565], [3.318, 7.19, 27.506], [-3.671, 8.195, 27.407], [-0.672, 9.199, 27.522], [0.32, 6.176, 27.432]]}, "structure_relaxed_in_r2scan": {"lattice_angstrom": [[4.002, 8.005, 0.0], [-8.005, 4.002, 0.0], [2.274, 3.28, 45.567]], "species": ["Ta", "Ta", "Ta", "Ta", "Ta", "Ta", "Ta", "Ta", "N", "N", "N", "N", "N", "N", "N", "N", "N", "N", "N", "N", "N", "N", "N", "N", "Ta", "Ta", "Ta", "Ta", "Ta", "Ta", "Te", "Te", "Te", "Te", "Te", "Be", "Be", "Be", "Be", "Be", "Te", "Te", "Te", "Te", "Te", "Be", "Be", "Be", "Be", "Be", "Te", "Te", "Te", "Te", "Te", "Be", "Be", "Be", "Be", "Be", "Te", "Te", "Te", "Te", "Te", "Be", "Be", "Be", "Be", "Be", "Te", "Te", "Te", "Te", "Te", "Be", "Be", "Be", "Be", "Be", "Te", "Te", "Te", "Te", "Te", "Be", "Be", "Be", "Be", "Be", "Te", "Te", "Te", "Te", "Te", "Be", "Be", "Be", "Be", "Be", "Te", "Te", "Te", "Te", "Te", "Be", "Be", "Be", "Be", "Be", "Te", "Te", "Te", "Te", "Te", "N", "Ta", "Ta", "N", "Ta", "Ta", "N", "Ta", "Ta", "N", "N", "N", "Ta", "N", "N", "N", "N", "N", "N", "N", "N", "N", "N", "N", "Ta", "Ta", "Ta", "Ta", "Ta", "Ta", "Ta", "Ta", "Mo", "Mo", "Mo", "Mo", "Mo", "Mo", "Mo", "Mo", "Mo", "Mo", "Mo", "Mo", "Mo", "Mo", "Mo", "Mo", "Ta", "Ta", "Ta", "Ta", "Ta", "Ta", "Ta", "Ta", "N", "N", "N", "N", "N", "N", "N", "N", "N", "N", "N", "N", "N", "N", "N", "N", "Ta", "Ta", "Ta", "Ta", "Ta", "Ta", "Ta", "Ta", "Mo", "Mo", "Mo", "Mo", "Mo", "Mo", "Mo", "Mo", "Mo", "Mo", "Mo", "Mo", "Mo", "Mo", "Mo", "Mo"], "cartesian_positions_angstrom": [[0.128, 1.958, -16.29], [2.042, 5.796, -16.218], [-2.846, 10.997, -16.251], [-1.892, 7.984, -16.208], [-3.959, 3.856, -16.247], [-0.995, 4.765, -16.221], [-4.993, 6.87, -16.198], [1.212, 8.964, -16.174], [-5.914, 4.937, -16.086], [-1.932, 2.879, -16.049], [-2.921, 5.913, -15.981], [-3.914, 8.949, -15.958], [0.069, 6.902, -15.941], [-0.854, 9.894, -15.927], [3.152, 7.884, -15.92], [1.038, 3.905, -15.911], [0.13, 2.019, -14.201], [-4.654, 6.997, -14.059], [-4.009, 3.881, -14.069], [-2.96, 10.859, -14.054], [1.922, 5.544, -14.001], [-1.057, 5.023, -14.023], [-1.721, 8.084, -13.99], [1.4, 8.528, -13.939], [-4.226, 8.874, -13.931], [-1.132, 10.234, -13.883], [0.03, 7.139, -13.921], [-3.164, 5.564, -13.925], [3.423, 8.323, -13.819], [0.507, 3.966, -13.663], [-0.01, 2.03, -11.396], [-4.119, 10.079, -11.314], [0.106, 5.892, -11.301], [-0.155, 9.993, -11.28], [-3.824, 5.828, -11.224], [-5.958, 5.957, -9.968], [-2.029, 2.045, -9.955], [-2.091, 10.001, -9.904], [2.009, 5.979, -9.848], [-1.916, 5.935, -9.852], [1.992, 8.028, -8.515], [-6.032, 3.997, -8.493], [-5.994, 7.952, -8.5], [-2.003, 7.984, -8.495], [-1.973, 3.962, -8.446], [-4.013, 3.992, -7.076], [-0.015, 0.006, -7.073], [-0.006, 8.014, -7.081], [-3.996, 7.973, -7.076], [0.025, 3.963, -7.052], [-0.003, 10.002, -5.659], [-4.004, 5.988, -5.658], [-4.006, 9.995, -5.675], [0.003, 1.984, -5.64], [0.005, 5.998, -5.673], [2.001, 6.004, -4.245], [-2.001, 2.001, -4.245], [-2.001, 6.004, -4.245], [-2.001, 10.006, -4.245], [-6.004, 6.004, -4.245], [2.001, 8.005, -2.83], [-2.001, 4.002, -2.83], [-2.001, 8.005, -2.83], [-6.004, 4.002, -2.83], [-6.004, 8.005, -2.83], [-4.002, 8.005, -1.415], [0.0, 0.0, -1.415], [0.0, 4.002, -1.415], [0.0, 8.005, -1.415], [-4.002, 4.002, -1.415], [-4.002, 10.006, 0.0], [0.0, 2.001, 0.0], [0.0, 6.004, 0.0], [0.0, 10.006, 0.0], [-4.002, 6.004, 0.0], [-2.001, 6.004, 1.415], [-2.001, 10.006, 1.415], [-6.004, 6.004, 1.415], [2.001, 6.004, 1.415], [-2.001, 2.001, 1.415], [-2.001, 8.005, 2.83], [-6.004, 4.002, 2.83], [-6.004, 8.005, 2.83], [2.001, 8.005, 2.83], [-2.001, 4.002, 2.83], [0.0, 4.002, 4.245], [0.0, 8.005, 4.245], [-4.002, 4.002, 4.245], [-4.002, 8.005, 4.245], [4.002, 8.005, 4.245], [-0.014, 6.015, 5.66], [-0.006, 9.98, 5.664], [-4.008, 6.006, 5.645], [-4.036, 10.012, 5.68], [-0.033, 2.005, 5.658], [-6.025, 6.031, 7.025], [1.947, 5.971, 7.109], [-2.015, 9.913, 7.079], [-2.014, 6.084, 7.08], [-2.024, 1.973, 7.113], [-5.966, 4.007, 8.373], [-1.995, 4.027, 8.442], [2.011, 7.975, 8.607], [-6.03, 7.989, 8.511], [-1.975, 7.992, 8.556], [-3.876, 11.828, 9.816], [-0.031, 3.781, 9.861], [-3.996, 4.291, 9.775], [-3.991, 7.995, 9.88], [1.707, 8.775, 10.952], [-4.267, 2.316, 11.039], [-0.033, 1.733, 11.245], [-4.168, 6.109, 11.369], [-3.953, 9.907, 11.416], [-0.277, 5.377, 11.617], [1.425, 8.083, 12.453], [1.865, 6.48, 13.277], [0.813, 9.672, 13.333], [-5.684, 4.168, 14.148], [-2.622, 10.352, 14.186], [-4.812, 6.105, 14.11], [1.394, 3.183, 14.207], [-0.434, 4.089, 14.189], [0.397, 1.217, 14.251], [-1.544, 2.301, 14.258], [-0.805, 9.126, 14.248], [3.469, 7.225, 14.264], [-1.774, 7.063, 14.316], [-3.509, 8.062, 14.3], [-2.582, 5.28, 14.358], [0.276, 6.142, 14.386], [-2.639, 10.212, 16.188], [-3.64, 3.173, 16.227], [2.39, 5.19, 16.235], [1.364, 8.205, 16.239], [-4.648, 6.166, 16.196], [0.379, 1.189, 16.229], [-0.599, 4.153, 16.227], [-1.614, 7.183, 16.258], [-5.514, 4.15, 16.397], [1.462, 3.286, 16.438], [-3.727, 8.18, 16.414], [3.225, 7.142, 16.417], [-0.521, 9.216, 16.425], [-1.774, 2.18, 16.426], [-2.696, 5.101, 16.445], [0.507, 6.231, 16.472], [-0.633, 4.186, 18.311], [0.364, 1.185, 18.278], [-4.644, 6.18, 18.314], [-3.648, 3.174, 18.384], [1.372, 8.199, 18.382], [2.373, 5.187, 18.392], [-2.642, 10.191, 18.274], [-1.642, 7.189, 18.314], [1.358, 3.179, 19.797], [-5.65, 4.186, 19.788], [-2.644, 5.185, 19.802], [-1.631, 2.186, 19.807], [3.371, 7.195, 19.797], [-3.642, 8.189, 19.8], [-0.648, 9.189, 19.808], [0.355, 6.186, 19.807], [-0.659, 4.202, 21.639], [0.358, 1.163, 21.641], [-4.626, 6.174, 21.628], [-3.639, 3.204, 21.637], [1.371, 8.177, 21.639], [2.36, 5.208, 21.632], [-2.655, 10.201, 21.633], [-1.646, 7.168, 21.643], [1.364, 3.186, 21.94], [-5.643, 4.188, 21.942], [-2.65, 5.183, 21.957], [-1.647, 2.185, 21.952], [3.358, 7.188, 21.952], [-3.65, 8.186, 21.942], [-0.639, 9.193, 21.947], [0.364, 6.187, 21.953], [-0.648, 4.187, 23.86], [0.358, 1.18, 23.862], [-4.645, 6.179, 23.853], [-3.646, 3.19, 23.861], [1.362, 8.186, 23.86], [2.358, 5.19, 23.844], [-2.647, 10.195, 23.852], [-1.644, 7.183, 23.852], [1.363, 3.193, 24.165], [-5.638, 4.182, 24.175], [-2.652, 5.178, 24.185], [-1.654, 2.186, 24.174], [3.355, 7.178, 24.181], [-3.66, 8.187, 24.154], [-0.64, 9.197, 24.168], [0.369, 6.186, 24.167], [-0.649, 4.171, 26.006], [0.357, 1.185, 26.011], [-4.651, 6.174, 26.003], [-3.644, 3.183, 26.016], [1.358, 8.202, 26.008], [2.354, 5.182, 25.987], [-2.641, 10.2, 25.996], [-1.642, 7.187, 25.988], [1.349, 3.169, 27.509], [-5.649, 4.188, 27.508], [-2.63, 5.171, 27.497], [-1.644, 2.184, 27.528], [3.352, 7.195, 27.478], [-3.643, 8.189, 27.388], [-0.644, 9.207, 27.498], [0.347, 6.178, 27.404]]}}], "notes_on_the_results": {"notes": ["in cells 1 and 2 the two interfaces together are rich in the semiconductor's anions, as the search could choose among a face's endings and add atoms; a real contact with fewer to draw on could have another barrier", "in 1 of its 2 cells the two crystals have mixed, so the interface isn't abrupt: the barrier there is that of the mixed layer found, and not of the contact's own crystal and face, and the interface energy includes the heat of that reaction, as far as this thin cell and short search let it go", "the search could add or remove atoms at the chemical potentials given, as if from a reservoir, and the interface energy includes what that gained; had the two crystals been their only source, with pure elements left over, the same cells would give 2.43 J/m², or less if those elements reacted in turn"]}, "run_times": ["structure search with the learned potential PET-MAD, 2 runs (211 to 227 atoms): 1,306 to 1,425 s each on 16 vCPUs (AMD EPYC).", "r²SCAN relaxation in our DFT code, 2 runs (211 to 227 atoms): 667 to 1,174 s each on 16 vCPUs (AMD EPYC).", "r²SCAN single point in our DFT code (227 atoms): 2,472 s on 60 vCPUs (Intel Xeon).", "r²SCAN single point in our DFT code (211 atoms): 787 s on 60 vCPUs (AMD EPYC)."]}